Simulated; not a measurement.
{"material": "amorphous SiO₂/largely crystalline HfO₂ with an oxide layer of 75% Rb and 25% Ta", "family": "dipole layers between amorphous silica and largely crystalline hafnia", "design": {"dopant": "Ta", "codopant": "Rb", "share": 75}, "added_cations_1e14_per_cm2": {"Rb": 5.44, "Ta": 1.81}, "method": "Learned potentials made this structure. NEP89 quenched the two films, and PET-MAD relaxed them, and then, with every mass set to 25 u, melted the middle of the stack at 5000 K, held it at 3200 K for 4.5 ps, cooled it to 1400 K in 9 ps and then to 100 K, and relaxed it. r²SCAN at 500 eV (PAW, Γ point, dipole correction) then relaxed it for up to 12 steps, towards 0.12 eV/Å. Atoms tagged 0 stayed where the potentials put them, and those tagged 2 moved as one body. The undoped stacks' and crystalline oxides' values were calculated beforehand in the DFT code, with the same PAW files. A threshold shift is the vacuum step of a blank, which is the same stack with a layer of HfO₂, less this stack's.", "check_against_measurements": "This method missed its check: for six elements, differences between mean shifts were 0.32 V off, where 0.25 was allowed and predicting no change gives 0.44. That supports a large change's direction, and not its size. The other quantities are unchecked. No measured shift was compared for Rb.", "limits": "There is no silicon channel, gate metal or fixed charge, and the layer was put at the interface by hand. The potentials have no explicit long-range electrostatics. PET-MAD's energies favour large dipoles more than r²SCAN's do, so it probably exaggerates differences between layers. The slab's free faces can set its gap. The melt's height is fixed by an assumed volume for each oxide, which the added thickness mostly repeats.", "note": "This is one small glass. Its step scatters from glass to glass by 0.6 to 1.2 V, depending on the layer, so only the mean of many is a prediction. A state's shares are as the DFT code divides it among the atoms, and another division would give other shares.", "zero_of_the_shifts": "The blank only adds HfO₂ to HfO₂, which should shift nothing, yet its vacuum step lies 0.26 ± 0.05 V from that of the stack with no layer, for an unknown cause. So the zero of these shifts is unsure by about that much, and those from the blank were mostly more negative than the measured ones.", "threshold_shift_of_all_cells_V": {"mean": -1.514, "standard_error": 0.102, "cells": 122, "mean_from_the_stack_with_no_layer": -1.242}, "r2SCAN": {"vacuum_step_hafnia_less_silica_eV": 0.066, "slab_gap_eV": 4.131, "highest_filled_state_shares": {"Si": 0.0, "O": 0.95, "Hf": 0.05, "Ta": 0.0, "Rb": 0.0}, "lowest_empty_state_shares": {"Si": 0.26, "O": 0.68, "Hf": 0.0, "Ta": 0.01, "Rb": 0.05}, "threshold_shift_V": -0.917, "largest_force_left_eV_per_angstrom": 0.077, "dopants": {"Rb": {"effective_coordination_number": 5.33, "oxygen_bond_angstrom": 2.922, "share_of_its_oxygens_on_Si": 0.58, "share_of_its_oxygens_on_Hf": 0.45}, "Ta": {"effective_coordination_number": 4.56, "oxygen_bond_angstrom": 1.912, "share_of_its_oxygens_on_Si": 0.5, "share_of_its_oxygens_on_Hf": 0.4}}, "Si_O_Si_bridges": 43, "oxygens_on_one_Si": 10, "O_O_bonds": 0}, "structure_from_the_learned_potentials": {"cell_angstrom": [10.5, 10.5, 29.0], "elements": "Si O Si O O O O O O Si O O O O Si Si O Si O Si O O O O Si O Si Si O O Si O O Si Si Si O O O Si O Si O O O Si Si Si Si O O O O O O O O O O O Si Si O O Si O O Si O O O O O O O Hf Hf O O Hf O O O Hf O O Hf O Hf O O Hf O Hf O O Hf Hf O O Hf O O Hf O O O O Hf Hf Hf O O O O O Hf O Hf O O O O O O O O Hf Hf O O O Hf Hf Hf O O O O O O Hf Hf O O O Ta Rb O O Rb O O Rb Rb Rb Ta O O Rb", "tags": "0001010000110101000111100111100111110110010100100001100100011101111000111121211111212121212121111122121121212222111221222221121112212212122212221111111111111111", "positions_angstrom": [[9.522, 5.212, 6.27], [1.116, 10.161, 7.481], [8.882, 2.516, 6.264], [10.493, 9.536, 18.692], [2.77, 6.05, 5.438], [8.55, 1.84, 12.59], [8.828, 3.955, 5.487], [6.67, 3.954, 8.836], [2.35, 8.626, 5.556], [1.227, 9.735, 5.891], [8.874, 8.461, 12.356], [0.013, 8.924, 10.182], [7.623, 1.512, 5.996], [4.15, 8.258, 9.92], [9.323, 7.994, 6.21], [3.517, 4.35, 8.985], [2.025, 3.406, 5.176], [4.542, 7.228, 8.721], [2.175, 1.933, 7.226], [4.686, 0.37, 12.985], [8.163, 0.095, 10.672], [0.93, 1.821, 9.511], [1.501, 2.182, 12.069], [5.944, 7.46, 7.902], [6.15, 8.318, 6.522], [4.109, 10.4, 11.491], [9.612, 7.208, 13.15], [9.664, 7.844, 9.307], [3.085, 0.193, 9.09], [8.635, 5.38, 7.638], [1.447, 2.0, 5.769], [5.887, 9.93, 9.578], [6.536, 2.119, 10.751], [5.134, 6.199, 15.275], [9.665, 5.222, 10.965], [1.303, 2.946, 10.684], [1.71, 0.561, 5.048], [4.397, 3.059, 9.391], [0.046, 3.362, 14.105], [3.375, 7.465, 6.006], [9.518, 6.581, 5.428], [7.405, 1.07, 11.721], [7.717, 8.217, 6.102], [4.335, 5.73, 9.35], [3.365, 7.484, 7.632], [2.111, 4.739, 6.152], [10.362, 9.055, 11.818], [8.258, 4.146, 8.613], [6.875, 0.624, 7.163], [3.033, 4.495, 7.447], [9.944, 7.774, 7.716], [6.37, 0.273, 12.677], [0.233, 4.072, 11.188], [5.924, 9.937, 6.615], [8.842, 2.826, 7.861], [10.082, 6.431, 9.98], [4.935, 7.755, 5.551], [0.576, 4.932, 6.65], [10.242, 9.147, 5.522], [8.082, 8.262, 9.501], [7.514, 9.787, 9.435], [5.93, 2.62, 9.322], [5.98, 1.523, 8.155], [10.37, 0.845, 14.942], [4.237, 9.917, 9.973], [8.549, 4.399, 10.169], [9.166, 5.808, 12.398], [1.67, 0.915, 8.378], [10.326, 1.927, 5.892], [8.086, 10.448, 8.008], [2.31, 4.07, 10.026], [0.253, 10.455, 12.363], [5.08, 6.315, 20.25], [8.449, 1.294, 20.174], [1.464, 4.716, 23.947], [3.086, 2.182, 19.694], [8.47, 6.161, 22.417], [9.567, 7.038, 18.081], [4.985, 10.27, 16.406], [10.137, 7.906, 19.793], [8.378, 9.02, 20.156], [9.8, 1.308, 17.801], [6.712, 2.325, 21.941], [10.44, 2.202, 19.582], [1.458, 2.272, 23.885], [8.443, 6.441, 20.32], [3.213, 3.568, 23.524], [6.761, 6.496, 18.24], [6.714, 3.575, 23.528], [6.69, 1.085, 18.265], [4.967, 9.966, 23.944], [5.18, 5.128, 18.403], [10.211, 7.568, 21.926], [3.377, 7.487, 19.601], [1.462, 1.072, 20.371], [8.578, 5.285, 16.602], [8.337, 10.292, 18.596], [4.954, 10.235, 18.488], [6.717, 10.295, 22.131], [8.47, 9.973, 23.942], [6.538, 2.338, 19.808], [3.217, 5.039, 22.132], [3.556, 8.714, 17.913], [6.694, 7.797, 19.842], [10.214, 10.294, 22.12], [7.001, 3.897, 18.647], [3.212, 2.318, 21.936], [9.413, 7.177, 14.715], [4.968, 0.909, 22.422], [10.217, 8.822, 23.51], [1.465, 0.906, 22.409], [10.206, 2.322, 21.93], [3.447, 1.03, 18.19], [9.697, 3.986, 19.445], [5.002, 1.038, 20.296], [8.466, 2.28, 23.893], [4.968, 6.157, 22.42], [1.451, 7.04, 20.113], [3.219, 8.82, 23.514], [6.728, 7.573, 21.935], [3.221, 7.566, 21.931], [3.219, 10.291, 22.123], [4.961, 4.718, 23.952], [8.894, 9.348, 16.622], [6.756, 9.068, 18.221], [1.467, 7.525, 23.879], [3.402, 5.979, 18.344], [0.119, 10.31, 16.65], [8.242, 7.251, 16.358], [8.477, 7.529, 23.892], [6.716, 5.045, 22.138], [5.128, 4.971, 16.372], [8.465, 0.913, 22.415], [1.466, 6.152, 22.413], [8.506, 5.247, 18.612], [4.96, 2.275, 23.898], [4.698, 3.471, 19.468], [4.972, 7.526, 23.89], [8.466, 4.723, 23.949], [10.216, 5.039, 22.128], [4.934, 8.848, 20.035], [6.722, 8.823, 23.52], [10.213, 3.569, 23.52], [1.468, 9.966, 23.934], [4.402, 1.818, 13.483], [0.595, 7.719, 12.586], [3.684, 9.101, 15.847], [3.316, 2.435, 15.793], [3.863, 7.23, 15.603], [4.198, 9.629, 13.976], [7.988, 2.607, 16.003], [1.905, 9.681, 15.959], [4.933, 5.736, 13.776], [1.168, 5.295, 16.913], [2.63, 5.803, 12.449], [6.376, 3.778, 13.051], [10.422, 1.78, 13.288], [6.494, 7.126, 15.431], [1.602, 3.101, 18.799], [6.137, 7.892, 12.495]]}, "structure_after_r2SCAN": {"cell_angstrom": [10.5, 10.5, 29.0], "elements": "Si O Si O O O O O O Si O O O O Si Si O Si O Si O O O O Si O Si Si O O Si O O Si Si Si O O O Si O Si O O O Si Si Si Si O O O O O O O O O O O Si Si O O Si O O Si O O O O O O O Hf Hf O O Hf O O O Hf O O Hf O Hf O O Hf O Hf O O Hf Hf O O Hf O O Hf O O O O Hf Hf Hf O O O O O Hf O Hf O O O O O O O O Hf Hf O O O Hf Hf Hf O O O O O O Hf Hf O O O Ta Rb O O Rb O O Rb Rb Rb Ta O O Rb", "tags": "0001010000110101000111100111100111110110010100100001100100011101111000111121211111212121212121111122121121212222111221222221121112212212122212221111111111111111", "positions_angstrom": [[9.522, 5.212, 6.27], [1.116, 10.161, 7.481], [8.882, 2.516, 6.264], [10.782, 9.752, 18.491], [2.77, 6.05, 5.438], [8.624, 1.919, 12.533], [8.828, 3.955, 5.487], [6.67, 3.954, 8.836], [2.35, 8.626, 5.556], [1.227, 9.735, 5.891], [8.981, 8.563, 12.227], [0.101, 8.983, 10.084], [7.623, 1.512, 5.996], [4.161, 8.283, 9.897], [9.323, 7.994, 6.21], [3.54, 4.373, 8.977], [2.025, 3.406, 5.176], [4.542, 7.228, 8.721], [2.175, 1.933, 7.226], [4.801, 0.468, 12.887], [8.228, 0.153, 10.616], [0.956, 1.834, 9.503], [1.684, 2.32, 12.03], [5.944, 7.46, 7.902], [6.15, 8.318, 6.522], [4.184, 10.524, 11.401], [9.726, 7.348, 13.067], [9.715, 7.869, 9.304], [3.102, 0.194, 9.041], [8.635, 5.38, 7.638], [1.447, 2.0, 5.769], [5.929, 9.912, 9.549], [6.58, 2.142, 10.726], [5.275, 6.329, 15.117], [9.706, 5.266, 10.92], [1.357, 2.991, 10.624], [1.71, 0.561, 5.048], [4.393, 3.066, 9.384], [0.112, 3.57, 13.892], [3.375, 7.465, 6.006], [9.518, 6.581, 5.428], [7.492, 1.122, 11.683], [7.717, 8.217, 6.102], [4.38, 5.732, 9.331], [3.365, 7.484, 7.632], [2.111, 4.739, 6.152], [10.471, 9.171, 11.718], [8.258, 4.146, 8.613], [6.875, 0.624, 7.163], [3.033, 4.495, 7.447], [9.944, 7.774, 7.716], [6.47, 0.293, 12.613], [0.167, 4.004, 11.066], [5.924, 9.937, 6.615], [8.842, 2.826, 7.861], [10.183, 6.452, 9.938], [4.935, 7.755, 5.551], [0.576, 4.932, 6.65], [10.242, 9.147, 5.522], [8.131, 8.271, 9.518], [7.552, 9.793, 9.438], [5.929, 2.623, 9.321], [5.98, 1.523, 8.155], [10.649, 1.062, 14.796], [4.271, 9.94, 9.928], [8.502, 4.532, 10.158], [9.316, 5.905, 12.359], [1.67, 0.915, 8.378], [10.326, 1.927, 5.892], [8.086, 10.448, 8.008], [2.309, 4.156, 9.992], [0.311, 10.618, 12.177], [5.374, 6.535, 20.053], [8.729, 1.548, 19.956], [1.744, 4.957, 23.739], [3.368, 2.357, 19.487], [8.749, 6.402, 22.209], [9.776, 7.305, 17.891], [5.245, 10.358, 16.185], [10.394, 8.138, 19.601], [8.646, 9.268, 19.956], [10.077, 1.531, 17.616], [6.992, 2.567, 21.733], [10.725, 2.447, 19.379], [1.737, 2.514, 23.676], [8.714, 6.668, 20.114], [3.492, 3.81, 23.315], [7.004, 6.716, 18.026], [6.994, 3.816, 23.32], [6.955, 1.289, 18.053], [5.247, 10.208, 23.736], [5.443, 5.324, 18.244], [10.49, 7.809, 21.718], [3.648, 7.698, 19.431], [1.732, 1.293, 20.157], [8.76, 5.554, 16.425], [8.605, 10.527, 18.392], [5.245, 10.43, 18.248], [6.997, 10.536, 21.922], [8.749, 10.214, 23.733], [6.8, 2.535, 19.617], [3.497, 5.28, 21.924], [3.792, 8.901, 17.741], [6.976, 8.015, 19.644], [10.493, 10.536, 21.912], [7.287, 4.128, 18.537], [3.491, 2.559, 21.728], [9.508, 7.396, 14.616], [5.247, 1.151, 22.213], [10.496, 9.063, 23.302], [1.744, 1.148, 22.201], [10.485, 2.563, 21.722], [3.743, 1.218, 17.965], [10.085, 4.262, 19.128], [5.275, 1.239, 20.081], [8.745, 2.521, 23.685], [5.247, 6.399, 22.212], [1.71, 7.262, 19.896], [3.498, 9.062, 23.306], [7.007, 7.815, 21.727], [3.5, 7.808, 21.723], [3.498, 10.532, 21.915], [5.241, 4.96, 23.744], [9.144, 9.599, 16.422], [7.077, 9.235, 17.964], [1.746, 7.766, 23.671], [3.676, 6.186, 18.196], [0.383, 10.491, 16.512], [8.318, 7.524, 16.273], [8.756, 7.771, 23.684], [6.996, 5.287, 21.93], [5.347, 5.107, 16.217], [8.744, 1.155, 22.207], [1.746, 6.394, 22.205], [8.778, 5.472, 18.413], [5.239, 2.517, 23.689], [4.967, 3.661, 19.273], [5.252, 7.767, 23.682], [8.746, 4.965, 23.74], [10.495, 5.281, 21.919], [5.234, 9.07, 19.81], [7.002, 9.064, 23.312], [10.492, 3.811, 23.311], [1.747, 10.208, 23.726], [4.553, 1.939, 13.349], [0.714, 7.864, 12.508], [3.882, 9.207, 15.708], [3.441, 2.582, 15.641], [3.976, 7.319, 15.463], [4.309, 9.72, 13.832], [8.235, 2.903, 15.851], [2.133, 9.854, 15.785], [5.024, 5.827, 13.633], [1.412, 5.547, 16.908], [2.442, 5.482, 12.865], [6.527, 3.915, 12.932], [10.538, 1.938, 13.164], [6.6, 7.303, 15.246], [1.916, 3.283, 18.556], [6.196, 7.948, 12.348]]}, "run_times": ["melt and quench of 2 cells with the learned potential PET-MAD, 64 runs (160 atoms): 2,483 to 6,581 s each on 4 vCPUs (AMD EPYC, Intel Xeon).", "r²SCAN relaxation, 122 runs (160 atoms): 119 to 1,539 s each on 16 vCPUs (AMD EPYC, Intel Xeon).", "HSE06 single point, 3 runs (160 atoms): 380 to 467 s each on 16 vCPUs (AMD EPYC)."]}